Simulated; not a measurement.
{"title": "A matched pair for the selective deposition of Ru: Ru(tmm)(CO)₃, with SiMe₃(NMe₂) as the inhibitor, on Pt(111) and on SiO₂", "precursor": "Ru(tmm)(CO)₃ [tricarbonyl(trimethylenemethane)ruthenium]", "inhibitor": "SiMe₃(NMe₂) [(dimethylamino)trimethylsilane]", "co-reactant": "H₂ [hydrogen]", "series": ["Selective deposition: Ru(tmm)(CO)₃ [tricarbonyl(trimethylenemethane)ruthenium], after SiMe₃(NMe₂) [(dimethylamino)trimethylsilane], on two surfaces. The first is each member in turn, and the second is amorphous SiO₂ with 4.1 OH per nm²", "Selective deposition: Ru(tmm)(CO)₃ [tricarbonyl(trimethylenemethane)ruthenium], after each inhibitor, on two surfaces. The first is bare Pt(111), and the second is amorphous SiO₂ with 4.1 OH per nm²"], "method": "Plane-wave PAW DFT, on periodic slabs. Learned potentials quenched any glass and proposed the poses and paths, and r²SCAN+rVV10 refined the lowest, so it gives the structures, bond lengths and charges. The other functionals' energies are single points on those structures, with hybrids only where the slab has a gap. A lower pose or path may exist, and only a few sorts of first reaction were searched. On a layer those were up to three sorts at what is left of the surface, and one attack on the inhibitor.", "known_errors": "Such calculations failed our test of whether they predict a measured selectivity. A kinetic rule, which we fixed beforehand, turned their energies into a call of growth on one surface, on the other, or with no selectivity. It was right for 22 of 50 published cases (44%), where always saying “no selectivity” is right for 25. Of the 25 selective cases it got 6 and had 3 backwards, and it called 9 of the other 25 selective. Where all the functionals agreed it was right for 19 of 38. On 24 further cases it got 11, as does that same guess. This tests the slabs, the energies and that rule together, and says nothing of any one energy's accuracy. The simpler comparisons of rates that are given here weren't tested themselves, and neither they nor the methods' agreement should be read as a forecast of whether or where a film grows. Each surface is one small, ideal patch, which is taken to stay as it is. A rate is that of the most reactive site that was found, however scarce, so a face with few such sites can seem as reactive as one with many. Steps, grain boundaries, dirt, later reactions, the precursor's decomposition in the gas and the growth of nuclei are left out, so a ratio of first steps' rates isn't a film's selectivity. This method's transition states missed our check against measurements: r²SCAN+rVV10 put 18 of 19, mostly of small molecules on silicon and metals, lower against the gas than experiments do, and was off by 0.38 eV on average (76% of their mean size, or 3.7 decades in a rate at 250 °C), and rev-vdW-DF2 by 0.30 eV (59%). A second check judged r²SCAN+rVV10's mean errors by pass marks that we fixed beforehand. Its measurements are mostly of small molecules, and its desorptions mostly of weakly bound ones, near 200 K. The 55 free-energy barriers to desorption from metals were 22% off, mostly too high, which passes, but is no better than guessing one value for all (rev-vdW-DF2 was 30% off, mostly too low, and misses). Without Au and Ag r²SCAN+rVV10's error is 32%, which would miss. The 31 on bare oxides and graphite were 18% off, which passes (rev-vdW-DF2 was 29% off, and misses). The 20 prefactors of desorption were 1.5 decades off, mostly too high, which only just passes, but is no better than guessing one value for all. The 16 free-energy barriers to a first reaction on metals were 26% off, mostly too low, which misses (rev-vdW-DF2 was 26% off, mostly too low, and misses). The 14 free-energy barriers to a layer's decomposition on metals were 51% off, mostly too high, which misses, and is no better than guessing one value for all (rev-vdW-DF2 was 50% off, and misses). The worst was four times too high, in a perfect layer that left its fragments no free site, and 3 more layers gave no value. The 10 chances that a precursor reacts at a collision were 4.2 decades off, too high in 8, which misses, and is no better than guessing one value for all (rev-vdW-DF2 was 4.0 decades off, too high in 8, and misses). About half of those references are our estimates from the dose that saturates a face, whereas the calculation is for its best site. The 12 chances that H₂ or CH₄ reacts at a collision with a metal were 1.6 decades off, too high in 12, which passes (rev-vdW-DF2 was 1.0 decades off, too high in 10, and passes). The 43 full layers' densities were 27% off, which misses. On metals the outcome was right for 42 of 43 molecules that react on heating, and 18 of 27 that leave whole, which misses. Another 5 of its slowest cases hadn't ended. No rate was checked for a precursor of Mo, Ru or Hf, on a native oxide, or for any precursor on a layer. The SiO₂ slab isn't in its lowest form. The values here count from the slab as it was prepared, unless they say otherwise.", "definitions": "Energies are electronic ones, in eV, with no zero-point term. A binding energy, a top and a reaction energy count from the surface and the molecule apart, and are negative where they lie lower. A reaction's top is its highest saddle, or what stands in for one, and its products may lie higher still. Its barrier is that top above the whole molecule's bound state, as it's given. No barrier was searched between that state and the gas or a path's start, so the desorption barrier is taken as the binding's size. A reaction's values are those of the site where its path was followed, and its product may lie lower at another. A table of the fastest reaction's rates takes each method's own fastest at each temperature. But on a layer each reaction's way in from the gas was followed too, and gives the top where it's the harder step. A layer's loss counts from the intact layer, with any co-reactant apart. It's that of one of the better-held molecules, so a weaker one may go sooner, and the last ones later. A method that has no value for it is given r²SCAN+rVV10's in the fates. Those and the uptakes are a freshly dosed layer's, before any co-reactant. A star marks what is bound to the surface, and ·H a molecule or ligand that has taken up a hydrogen.", "rates": {"about": "Rates are by transition-state theory, from each named method's energies on r²SCAN+rVV10's structures, with a value for each temperature. The spread is the range of the methods' logarithms. rev-vdW-DF2 and optB88-vdW are close kin, so their agreement shows little. Gases are ideal, with their translation, rigid rotation, symmetry number and spin. Calculated vibrations are r²SCAN+rVV10's harmonic ones, of the whole molecule and of the surface's light atoms that it engages. A small imaginary one counts as real, and any under 50 cm⁻¹ is raised to that. Estimated vibrations come from a rule of ours, which turns a gas's rigid motions into soft vibrations and is fitted to calculated ones, so their prefactors are only typical ones. On 919 calculated states, most of them outside that fit, it misses the free energy's thermal part by 12% on average (about 13-fold in a rate at 280 °C), and by far more with bulky ligands, so it's shifted to match a like calculated state where there is one. For a bulky precursor that is bonded or reacting on an insulator's layer, that shift instead comes from fits of ours to how tightly its structure is held, made on about 4,000 calculated states. With each face left out in turn, they miss those states' thermal part by 5% on average (about threefold in a rate at 250 °C). They're less sure in the most crowded states, and at a top that is no saddle. On a conductor's layer the same fits are used, and are less sure, since they were made on insulators. They're corrected there by half of their mean miss on the clean face, for that precursor or else for others. Every site is taken to cover 0.2 nm², to match the calculated one, to ignore its neighbours and to trap each molecule that strikes it while it's empty. Desorption follows from that by detailed balance. “At once” marks a constant over kT/h, about 10¹³ s⁻¹, where this theory fails and no spread is given. A reaction's rate is how fast an unreacted site is converted for good, if that were its only reaction. A product can fall back until its by-product leaves, or until a further step uses it up, which is assumed to take a second. Only the time that a site spends unreacted is counted, so a rate can exceed that step's. A layer's group that leaves as a molecule counts as lost only once it's in the gas. An H atom that splits off an arriving molecule on a metal is assumed not to return. The rate includes the wait for a molecule, so it can't exceed the collisions, and methods that all reach that limit may still differ on the barrier. Tunnelling, other conformers and a weakly bound molecule's free gliding are left out, so the spread isn't the whole error. These are single steps on an ideal face, and not rates of growth.", "celsius": [150, 250, 350], "pressures_Pa": {"precursor": 10, "inhibitor": 100, "co-reactant": 100}}, "surfaces": {"Pt(111)": {"is": "bare Pt(111)", "work_function_eV": {"r²SCAN+rVV10": 5.82}}, "SiO₂": {"is": "amorphous SiO₂ with 4.1 OH per nm²", "note": "This is one patch of 1.5 nm² of one glass, whose sites differ from each other and from other patches'. It has strained small rings, and hollows about 5 Å deep.", "its_form_here": "These are the values of another form of the surface, 0.02 eV below the prepared one in r²SCAN+rVV10, to which it relaxed once a molecule was taken off.", "slab's_band_edges_from_the_vacuum_eV": {"r²SCAN+rVV10": {"highest_filled": -7.92, "lowest_empty": -1.73}, "HSE06-D3(BJ)": {"highest_filled": -8.86, "lowest_empty": -1.55}}}}, "precursor_on_the_clean_surfaces": {"Pt(111)": {"cell": "1.07 nm², 64 atoms before the gas, 3×3 k-points and 570 eV", "doubts": ["Some of these results are doubtful; see the notes after them."], "whole_molecule": {"held_by": "4 bonds between its C and the face's Pt and 4 bonds between its Ru and the face's Pt", "shortest_distances_Å": {"its C to the face's Pt": 2.03, "its Ru to the face's Pt": 2.57}, "its_most_stretched_bond": "Ru–C, by 75%", "bader_charge_of_the_bound_molecule_e": 0.16, "binding_energy_eV": {"r²SCAN+rVV10": -3.96, "rev-vdW-DF2": -3.3}, "vibrations": "calculated", "desorption": {"log10_prefactor_per_second_at_250_C": 19.2, "log10_rate_constant_per_second": {"r²SCAN+rVV10": [-27.4, -18.4, -12.4], "rev-vdW-DF2": [-19.5, -12.0, -7.0], "optB88-vdW": [-20.0, -12.5, -7.4], "spread": [7.9, 6.4, 5.4]}}}, "fastest_reaction_by_r²SCAN+rVV10_at_250_C": {"equation": "Ru(tmm)(CO)₃ → C₇H₅O₃Ru* + H*, by C–H scission", "doubts": ["Some of these results are doubtful; see the notes after them."], "sort": "scission of one of its C–H bonds", "lengths_at_its_top_Å": {"C–H, parting": 1.53}, "bader_charge_of_the_gas's_atoms_at_its_end_e": 0.03, "reaction_energy_eV": {"r²SCAN+rVV10": -3.61, "rev-vdW-DF2": -2.88, "optB88-vdW": -2.78, "spread": "0.83 eV (23%)"}, "vibrations": "calculated and estimated", "log10_prefactor_per_second_at_250_C": 13.4, "notes_on_the_results": {"doubts": ["By r²SCAN+rVV10 at 250 °C its H could return within a second, so its rate holds only if that H is carried off."]}}, "other_reactions": [{"equation": "Ru(tmm)(CO)₃ → Ru(tmm)(CO)₂* + CO*", "doubts": ["Some of these results are doubtful; see the notes after them."], "r²SCAN+rVV10": {"reaction_energy_eV": -3.88}, "notes_on_the_results": {"doubts": ["At 250 °C its product mostly falls back.", "Its reaction energy is that of a lower form of the product, to which no way was calculated."]}}], "notes_on_the_results": {"doubts": ["The bound molecule has a bond far longer than in the gas (Ru–C, by 75%), so it's only loosely called whole. Its binding, and the barriers that count from it, are those of a molecule that has already opened or partly come apart.", "The program warned of the electronic state or energy of the bound molecule (unconfirmed nonmagnetic state)."]}}, "SiO₂": {"cell": "1.45 nm², 101 atoms before the gas, 1×1 k-points and 540 eV", "whole_molecule": {"held_by": "1 hydrogen bond between its O and the face's H", "shortest_distances_Å": {"its O to the face's H": 2.04}, "bader_charge_of_the_bound_molecule_e": 0.04, "binding_energy_eV": {"r²SCAN+rVV10": -0.86, "rev-vdW-DF2": -0.73, "optB88-vdW": -1.06, "HSE06-D3(BJ)": -0.93, "ωB97M-V": -0.89, "spread": "0.33 eV (38%)"}, "vibrations": "calculated", "desorption": {"log10_prefactor_per_second_at_250_C": 17.6, "log10_rate_constant_per_second": {"r²SCAN+rVV10": [8.8, 10.5, 11.6], "rev-vdW-DF2": [10.3, 11.7, 12.7], "optB88-vdW": [6.3, 8.5, 9.9], "HSE06-D3(BJ)": [7.9, 9.8, 11.0], "ωB97M-V": [8.4, 10.2, 11.4], "spread": [4.0, 3.2, 2.8]}}}, "fastest_reaction_by_r²SCAN+rVV10_at_250_C": {"equation": "O–H* + Ru(tmm)(CO)₃ → O–Ru(CO)₃(tmm·H)*", "doubts": ["Some of these results are doubtful; see the notes after them."], "sort": "addition of the face's O–H to its tmm ligand and its Ru", "lengths_at_its_top_Å": {"O–H, parting": 1.51, "H–C, forming": 1.3, "Ru–O, forming": 3.41}, "bader_charge_of_the_gas's_atoms_at_its_end_e": 0.73, "reaction_energy_eV": {"r²SCAN+rVV10": -1.23, "rev-vdW-DF2": -1.05, "optB88-vdW": -1.39, "HSE06-D3(BJ)": -1.19, "ωB97M-V": -1.33, "spread": "0.34 eV (28%)"}, "vibrations": "calculated", "log10_prefactor_per_second_at_250_C": 12.0, "notes_on_the_results": {"doubts": ["By r²SCAN+rVV10 at 250 °C its product mostly falls back, so its rate rests on the assumed further step, and would be higher if that is quicker.", "Its reaction energy is that of a lower form of the product, to which no way was calculated."]}}, "other_reactions": [{"equation": "Ru(tmm)(CO)₃ → Ru(tmm)(CO)₂* + CO", "doubts": ["Some of these results are doubtful; see the notes after them."], "r²SCAN+rVV10": {"reaction_energy_with_the_by_product_in_the_gas_eV": 0.93}, "notes_on_the_results": {"doubts": ["Its saddle is very loose, or another motion's."]}}]}}, "inhibitor_on_the_clean_surfaces": {"Pt(111)": {"cell": "1.07 nm², 64 atoms before the gas, 3×3 k-points and 570 eV", "doubts": ["Some of these results are doubtful; see the notes after them."], "whole_molecule": {"held_by": "1 bond between its N and the face's Pt", "shortest_distances_Å": {"its N to the face's Pt": 2.24}, "its_most_stretched_bond": "Si–N, by 7%", "bader_charge_of_the_bound_molecule_e": 0.26, "binding_energy_eV": {"r²SCAN+rVV10": -1.55, "rev-vdW-DF2": -1.2, "optB88-vdW": -1.31, "spread": "0.35 eV (23%)"}, "vibrations": "calculated", "desorption": {"log10_prefactor_per_second_at_250_C": 18.6, "log10_rate_constant_per_second": {"r²SCAN+rVV10": [1.0, 4.4, 6.6], "rev-vdW-DF2": [5.1, 7.7, 9.4], "optB88-vdW": [3.8, 6.7, 8.6], "spread": [4.1, 3.3, 2.8]}}}, "fastest_reaction_by_r²SCAN+rVV10_at_250_C": {"equation": "SiMe₃(NMe₂) → C₅H₁₄NSi* + H*, by C–H scission", "doubts": ["Some of these results are doubtful; see the notes after them."], "sort": "scission of one of its C–H bonds", "lengths_at_its_top_Å": {"C–H, parting": 1.38}, "bader_charge_of_the_gas's_atoms_at_its_end_e": 0.14, "reaction_energy_eV": {"r²SCAN+rVV10": -1.91, "rev-vdW-DF2": -1.43, "optB88-vdW": -1.45, "spread": "0.48 eV (25%)"}, "vibrations": "calculated", "log10_prefactor_per_second_at_250_C": 11.7, "notes_on_the_results": {"doubts": ["By r²SCAN+rVV10 at 250 °C its H could return within a second, so its rate holds only if that H is carried off."]}}, "other_reactions": [{"equation": "SiMe₃(NMe₂) → SiMe₃* + NMe₂*", "doubts": ["Some of these results are doubtful; see the notes after them."], "r²SCAN+rVV10": {"reaction_energy_eV": -1.86}, "notes_on_the_results": {"doubts": ["At 250 °C its product mostly falls back.", "Its reaction energy is that of a lower form of the product, to which no way was calculated."]}}], "notes_on_the_results": {"doubts": ["The program warned of the electronic state or energy of the bound molecule (unconfirmed nonmagnetic state)."]}}, "SiO₂": {"cell": "1.45 nm², 101 atoms before the gas, 1×1 k-points and 540 eV", "whole_molecule": {"held_by": "1 hydrogen bond between its N and the face's H", "shortest_distances_Å": {"its N to the face's H": 1.61}, "its_most_stretched_bond": "Si–N, by 3%", "bader_charge_of_the_bound_molecule_e": 0.12, "binding_energy_eV": {"r²SCAN+rVV10": -1.08, "rev-vdW-DF2": -1.06, "optB88-vdW": -1.3, "HSE06-D3(BJ)": -1.18, "ωB97M-V": -1.06, "spread": "0.24 eV (22%)"}, "vibrations": "calculated", "desorption": {"log10_prefactor_per_second_at_250_C": 18.4, "log10_rate_constant_per_second": {"r²SCAN+rVV10": [6.5, 8.8, 10.3], "rev-vdW-DF2": [6.8, 9.0, 10.5], "optB88-vdW": [4.0, 6.7, 8.6], "HSE06-D3(BJ)": [5.4, 7.9, 9.6], "ωB97M-V": [6.9, 9.1, 10.6], "spread": [2.9, 2.4, 2.0]}}}, "fastest_reaction_by_r²SCAN+rVV10_at_250_C": {"equation": "O–H* + SiMe₃(NMe₂) → O–SiMe₃* + HNMe₂", "doubts": ["Some of these results are doubtful; see the notes after them."], "sort": "exchange of its NMe₂ with the face's O–H", "lengths_at_its_top_Å": {"O–H, parting": 2.16, "H–N, forming": 1.02, "Si–O, forming": 1.93}, "reaction_energy_with_the_by_product_in_the_gas_eV": {"r²SCAN+rVV10": -0.99, "rev-vdW-DF2": -0.92, "optB88-vdW": -1.02, "HSE06-D3(BJ)": -1.01, "ωB97M-V": -1.0, "spread": "0.10 eV (10%)"}, "desorption_barrier_of_the_by_product_eV": {"r²SCAN+rVV10": 0.51, "rev-vdW-DF2": 0.47, "optB88-vdW": 0.66, "HSE06-D3(BJ)": 0.54, "ωB97M-V": 0.54, "spread": "0.19 eV (37%)"}, "vibrations": "calculated", "log10_prefactor_per_second_at_250_C": 12.1, "notes_on_the_results": {"doubts": ["An approximate top stands in for its transition state, so its rate is rough.", "Its top is a saddle that a separate search of ours found, and wasn't converged again here."]}}}}, "inhibitor_layers": {"Pt(111)": {"form": "a layer of SiC₅H₁₄N from SiMe₃(NMe₂), held by C–Pt and N–Pt bonds (SiMe₃(NMe₂) → SiC₅H₁₄N* + ½ H₂)", "molecules_in_the_cell": 3, "molecules_per_nm2": 1.8, "height_Å": 5.5, "bonds_to_the_face": {"C–Pt": {"for_each_molecule": 1.0, "mean_Å": 2.06}, "N–Pt": {"for_each_molecule": 1.0, "mean_Å": 2.21}}, "share_of_the_face_hidden_from_above": 0.78, "widest_opening_from_above_Å": 2.3, "widest_opening_with_one_missing_Å": 7.9, "energy_of_adding_the_first_eV": {"r²SCAN+rVV10": -1.57, "rev-vdW-DF2": -1.2, "optB88-vdW": -1.26, "spread": "0.37 eV (24%)"}, "loss_by_heat": {"equation": "C₅H₁₄NSi* → CH₂* + C₄H₁₂NSi*", "doubts": ["Only the scission of one of each molecule's Si–C bonds was searched. Its other bonds may part far sooner.", "Some of these results are doubtful; see the notes after them."], "reaction_energy_eV": {"r²SCAN+rVV10": -0.04, "rev-vdW-DF2": 0.02, "optB88-vdW": 0.11, "spread": "0.15 eV"}, "vibrations": "calculated and estimated", "log10_rate_of_crossing_its_top_per_molecule_per_second": {"r²SCAN+rVV10": [4.6, 6.2, 7.2], "rev-vdW-DF2": [4.8, 6.4, 7.4], "optB88-vdW": [3.6, 5.4, 6.6], "spread": [1.2, 1.0, 0.8]}, "notes_on_the_results": {"doubts": ["By r²SCAN+rVV10 at 250 °C its product mostly falls back, so its rate of crossing is an upper limit on its decomposing by this path.", "In C₅H₁₄NSi* → CH₂* + C₄H₁₂NSi* nothing was followed to the gas. Its products lie where the path ended, which may be far above their lowest places. So the molecule may decompose nearly as fast as it crosses that top."]}}, "loss_by_H₂": {"equation": "C₅H₁₄NSi* + H₂ → SiMe₃(NMe₂) + H*", "doubts": ["Some of these results are doubtful; see the notes after them."], "reaction_energy_with_the_by_product_in_the_gas_eV": {"r²SCAN+rVV10": 0.71, "rev-vdW-DF2": 0.5, "optB88-vdW": 0.66, "spread": "0.21 eV (30%)"}, "vibrations": "calculated", "log10_rate_per_molecule_per_second": {"r²SCAN+rVV10": [1.5, 2.5, 2.9], "rev-vdW-DF2": [1.1, 1.8, 2.3], "optB88-vdW": [-0.3, 0.7, 1.3], "spread": [1.8, 1.8, 1.6]}, "notes_on_the_results": {"doubts": ["The layer is crowded, in that its weakest molecule gains 0.4 eV less than a lone one in r²SCAN+rVV10. Any one molecule's loss can relieve that, so a fast loss may only thin the layer."]}}}, "SiO₂": {"form": "a layer of SiC₃H₉ from SiMe₃(NMe₂), held by Si–O bonds, in place of some of the face's H (SiMe₃(NMe₂) + H* → SiC₃H₉* + C₂H₇N)", "molecules_in_the_cell": 4, "molecules_per_nm2": 2.8, "height_Å": 3.1, "bonds_to_the_face": {"Si–O": {"for_each_molecule": 1.0, "mean_Å": 1.67}}, "share_of_the_face_hidden_from_above": 0.79, "widest_opening_from_above_Å": 3.2, "widest_opening_with_one_missing_Å": 5.1, "face's_protons_left_in_the_cell": {"O–H": 2}, "energy_of_adding_the_first_eV": {"r²SCAN+rVV10": -1.06, "rev-vdW-DF2": -0.97, "optB88-vdW": -1.11, "HSE06-D3(BJ)": -1.12, "ωB97M-V": -1.06, "spread": "0.15 eV (14%)"}, "loss_by_heat": {"equation": "C₃H₉OSi* + H* → C₃H₁₀OSi", "doubts": ["Some of these results are doubtful; see the notes after them."], "reaction_energy_with_the_by_product_in_the_gas_eV": {"r²SCAN+rVV10": 2.16, "rev-vdW-DF2": 1.95, "optB88-vdW": 2.21, "HSE06-D3(BJ)": 2.31, "ωB97M-V": 2.17, "spread": "0.36 eV (17%)"}, "vibrations": "calculated and estimated", "log10_rate_per_molecule_per_second": {"r²SCAN+rVV10": [-5.6, -1.4, 1.1], "rev-vdW-DF2": [-3.7, -0.4, 1.9], "optB88-vdW": [-6.0, -1.5, 1.2], "HSE06-D3(BJ)": [-7.2, -2.5, 0.2], "ωB97M-V": [-5.7, -1.7, 0.8], "spread": [3.5, 2.1, 1.7]}, "notes_on_the_results": {"doubts": ["Its top has no imaginary vibration among the atoms that were moved, so it's very flat, or needs more of the face to move.", "A path with a saddle 0.28 eV lower was passed over, for its poorer product or its other stages.", "The step C₃H₉OSi* + H* → C₃H₁₀OSi uses up a cell's 2 remaining acidic H, so by itself it can take at most 2 of its 4 molecules, and only thins the layer.", "The layer is crowded, in that its weakest molecule gains 0.4 eV less than a lone one in r²SCAN+rVV10. Any one molecule's loss can relieve that, so a fast loss may only thin the layer."]}}, "loss_by_H₂": {"equation": "C₃H₉Si* + H₂ → C₃H₁₀Si + H*", "doubts": ["Some of these results are doubtful; see the notes after them."], "reaction_energy_with_the_by_product_in_the_gas_eV": {"rev-vdW-DF2": 1.13, "optB88-vdW": 1.4, "HSE06-D3(BJ)": 1.21, "ωB97M-V": 1.29}, "vibrations": "calculated", "log10_rate_per_molecule_per_second": {"rev-vdW-DF2": [-24.9, -19.4, -15.7], "optB88-vdW": [-25.6, -20.0, -16.1], "HSE06-D3(BJ)": [-25.7, -16.2], "ωB97M-V": [-27.4, -21.4, -17.4]}, "notes_on_the_results": {"doubts": ["The layer is crowded, in that its weakest molecule gains 0.4 eV less than a lone one in r²SCAN+rVV10. Any one molecule's loss can relieve that, so a fast loss may only thin the layer."]}}}}, "precursor_on_a_full_layer": {"Pt(111)": {"note": "These take the layer as given, though r²SCAN+rVV10 doesn't show it to stay at 150 or 250 or 350 °C.", "cell": "1.67 nm², with 163 atoms in the slab and its layer, 2×2 k-points and a cutoff of 570 eV", "doubts": ["Some of these results are doubtful; see the notes after them."], "not_searched": ["No attack on the inhibitor was searched, since none of the usual sorts suits it and this precursor."], "whole_molecule": {"held_by": "no bond or hydrogen bond, going by distances", "shortest_distances_Å": {"its C to an inhibitor's H": 2.65}, "height_of_its_Ru_above_the_undisturbed_layer's_highest_heavy_atom_Å": 1.6, "bader_charge_of_the_bound_molecule_e": -0.01, "binding_energy_eV": {"r²SCAN+rVV10": -0.54, "rev-vdW-DF2": -0.43, "optB88-vdW": -0.65, "spread": "0.22 eV (41%)"}, "vibrations": "estimated", "desorption": {"log10_rate_constant_per_second": {"r²SCAN+rVV10": [12.4, "at once", "at once"], "rev-vdW-DF2": ["at once", "at once", "at once"], "optB88-vdW": [11.1, 12.4, "at once"]}}}, "other_reactions": [{"equation": "Ru(tmm)(CO)₃ → C₇H₅O₃Ru* + H*, by C–H scission, where the product has changes beyond this equation (1 more C–H bond parted)", "doubts": ["Some of these results are doubtful; see the notes after them."], "r²SCAN+rVV10": {"reaction_energy_eV": -1.13}, "notes_on_the_results": {"doubts": ["The search moved inhibitors by up to 1.8 Å across the face, and the energies include that. No barrier to those moves was calculated, so the layer may block more than this shows.", "Other bonds changed too, or an inhibitor was pushed up, and the energies include that."]}}], "notes_on_the_results": {"doubts": ["The whole precursor also has a lower state between the inhibitors. In r²SCAN+rVV10 it lies at -1.69 eV from the gas, and a held structure on that way in at +0.26. The rates don't wait in it, and so may be too high where it's cool."]}}, "SiO₂": {"note": "These take the layer as given, though r²SCAN+rVV10 doesn't show it to stay at 350 °C.", "cell": "1.45 nm², with 149 atoms in the slab and its layer, 1×1 k-points and a cutoff of 540 eV", "not_searched": ["No attack on the inhibitor was searched, since none of the usual sorts suits it and this precursor."], "whole_molecule": {"held_by": "no bond or hydrogen bond, going by distances", "shortest_distances_Å": {"its O to the face's Si": 3.42}, "height_of_its_Ru_above_the_undisturbed_layer's_highest_heavy_atom_Å": 1.5, "bader_charge_of_the_bound_molecule_e": -0.02, "binding_energy_eV": {"r²SCAN+rVV10": -0.53, "rev-vdW-DF2": -0.45, "optB88-vdW": -0.72, "HSE06-D3(BJ)": -0.57, "ωB97M-V": -0.59, "spread": "0.27 eV (51%)"}, "vibrations": "estimated", "desorption": {"log10_rate_constant_per_second": {"r²SCAN+rVV10": [12.6, "at once", "at once"], "rev-vdW-DF2": ["at once", "at once", "at once"], "optB88-vdW": [10.3, 11.7, 12.6], "HSE06-D3(BJ)": [12.1, "at once", "at once"], "ωB97M-V": [11.8, 12.9, "at once"]}}}, "other_reactions": [{"equation": "O–H* + Ru(tmm)(CO)₃ → O–Ru(CO)₃(tmm·H)*", "doubts": ["Some of these results are doubtful; see the notes after them."], "r²SCAN+rVV10": {"reaction_energy_eV": 1.49}, "notes_on_the_results": {"doubts": ["At 250 °C its product mostly falls back.", "Its saddle wasn't followed down to the reactants and the products."]}}]}}, "precursor_on_a_layer_with_one_molecule_missing": {"Pt(111)": {"note": "These take the layer as given, though r²SCAN+rVV10 doesn't show it to stay at 150 or 250 or 350 °C.", "cell": "1.67 nm², with 142 atoms in the slab and its layer, 2×2 k-points and a cutoff of 570 eV", "not_searched": ["No further reaction was searched, since in the learned potential the precursor reacts freely with the face itself."], "whole_molecule": {"held_by": "bonding of its C to the face's Pt and bonding of its Ru to the face's Pt", "shortest_distances_Å": {"its Ru to the face's Pt": 2.57, "its C to the face's Pt": 2.01}, "height_of_its_Ru_above_the_undisturbed_layer's_highest_heavy_atom_Å": -2.9, "bader_charge_of_the_bound_molecule_e": -0.16, "binding_energy_eV": {"r²SCAN+rVV10": -4.08, "rev-vdW-DF2": -3.42, "optB88-vdW": -3.52, "spread": "0.66 eV (16%)"}, "vibrations": "estimated", "desorption": {"log10_prefactor_per_second_at_250_C": 18.6, "log10_rate_constant_per_second": {"r²SCAN+rVV10": [-29.0, -19.9], "rev-vdW-DF2": [-21.2, -13.6, -8.4], "optB88-vdW": [-22.4, -14.5, -9.2]}}}, "fastest_reaction_by_r²SCAN+rVV10_at_250_C": {"equation": "Ru(tmm)(CO)₃ → Ru(tmm)(CO)₂* + CO*", "doubts": ["Some of these results are doubtful; see the notes after them."], "sort": "scission of its Ru–CO bond", "lengths_at_its_top_Å": {"Ru–C, parting": 2.73}, "reaction_energy_eV": {"r²SCAN+rVV10": -4.12, "rev-vdW-DF2": -3.43, "optB88-vdW": -3.51, "spread": "0.69 eV (17%)"}, "vibrations": "estimated", "log10_prefactor_per_second_at_250_C": 13.3, "notes_on_the_results": {"doubts": ["By r²SCAN+rVV10 at 250 °C its product mostly falls back, so its rate rests on the assumed further step, and would be higher if that is quicker, as when its parts move apart on the metal or one of them desorbs."]}}}, "SiO₂": {"note": "These take the layer as given, though r²SCAN+rVV10 doesn't show it to stay at 350 °C.", "cell": "1.45 nm², with 137 atoms in the slab and its layer, 1×1 k-points and a cutoff of 540 eV", "not_searched": ["No attack on the inhibitor was searched, since none of the usual sorts suits it and this precursor."], "whole_molecule": {"held_by": "no bond or hydrogen bond, going by distances", "shortest_distances_Å": {"its H to the face's Si": 3.04}, "height_of_its_Ru_above_the_undisturbed_layer's_highest_heavy_atom_Å": 0.5, "bader_charge_of_the_bound_molecule_e": -0.01, "binding_energy_eV": {"r²SCAN+rVV10": -0.66, "rev-vdW-DF2": -0.52, "optB88-vdW": -0.85, "HSE06-D3(BJ)": -0.64, "ωB97M-V": -0.72, "spread": "0.33 eV (50%)"}, "vibrations": "estimated", "desorption": {"log10_prefactor_per_second_at_250_C": 17.6, "log10_rate_constant_per_second": {"r²SCAN+rVV10": [11.0, 12.3, "at once"], "rev-vdW-DF2": [12.6, "at once", "at once"], "optB88-vdW": [8.8, 10.5, 11.6], "HSE06-D3(BJ)": [12.4, "at once"], "ωB97M-V": [10.4, 11.8, 12.7]}}}, "fastest_reaction_by_r²SCAN+rVV10_at_250_C": {"equation": "O–H* + Ru(tmm)(CO)₃ → O–Ru(CO)₃(tmm·H)*", "doubts": ["Some of these results are doubtful; see the notes after them."], "sort": "addition of the face's O–H to its tmm ligand and its Ru", "lengths_at_its_top_Å": {"O–H, parting": 1.6, "H–C, forming": 1.22, "Ru–O, forming": 3.1}, "reaction_energy_eV": {"rev-vdW-DF2": 0.03, "optB88-vdW": -0.38, "HSE06-D3(BJ)": -0.05, "ωB97M-V": -0.35}, "vibrations": "estimated", "log10_prefactor_per_second_at_250_C": 12.5, "notes_on_the_results": {"doubts": ["By r²SCAN+rVV10 at 250 °C its product mostly falls back, so its rate rests on the assumed further step, and would be higher if that is quicker."]}}, "other_reactions": [{"equation": "Ru(tmm)(CO)₃ → Ru(tmm)(CO)₂* + CO", "r²SCAN+rVV10": {"reaction_energy_with_the_by_product_in_the_gas_eV": 1.1}}]}}, "comparison": {"about": "These are calculated steps on ideal slabs, and no forecast of whether or where a film grows, even where the methods agree. A rule that we built on such steps called 22 of 50 published cases of selective deposition rightly (44%), where always saying “no selectivity” gets 25. What follows comes from the same states as the rates above. The precursor's uptake is how often an empty site gains it for at least a second. Where the bound molecule stays that long, every collision is assumed to count, less any that a calculated saddle before that state turns back. Otherwise it's the collisions times the chance of its likeliest reaction that leaves its central atom there. It has a range where a product can fall back or carry that atom off, or where the whole molecule, if it ignored its neighbours, would fill most sites but leaves within a second, as the further step that uses that state up takes a second or no time. Where r²SCAN+rVV10 has a by-product leave within that second, its calculated exit is the further step, and gives no range. By our own criterion the inhibitor stays where a lone molecule takes the layer's form within 100 s at 100 Pa, and then can't return to the gas within a second. A form that loses an H to a metal, or an acidic one to a bare metallic nitride's N or a metal's adsorbed O (whose hop to the metal is assumed), stays instead unless it's over 0.2 eV uphill in free energy, with that H adsorbed or gone as H₂ at 0.1 Pa, and always where we lack the H's energy. The layer is then taken to be complete, unless heat removes one of its molecules, or takes one over the top of a scission on a metal (other than a β hydrogen's), within a second, which may only thin it, and the precursor then has no rate. Nor has it where a form that wouldn't last crosses such a top, or loses one of two fragments other than H, sooner than it returns to the gas. Otherwise, where no form stays the surface is taken to be clean, though a few molecules may still break there, and where only another form does, whose layer wasn't calculated, the precursor has no rate. A layer is full by our own cut-off on what a further molecule gains, and a missing molecule's site is as it was before the inhibitor came. Further bonds, cross-links and reactions of a molecule's leftover ligands are left out, and only a few sorts of loss were searched. A form that has given off a by-product is assumed not to return, though on a hydroxylated oxide it might, by taking a neighbouring OH's proton.", "the_inhibitor's_fate": {"Pt(111)": {"note": "These leave out a possible way of decomposing, which wasn't searched.", "r²SCAN+rVV10": ["thins or decomposes", "thins or decomposes", "thins or decomposes"], "rev-vdW-DF2": ["thins or decomposes", "thins or decomposes", "thins or decomposes"], "optB88-vdW": ["thins or decomposes", "thins or decomposes", "thins or decomposes"]}, "SiO₂": {"r²SCAN+rVV10": ["stays", "stays", "is thinned by heat"], "rev-vdW-DF2": ["stays", "stays", "is thinned by heat"], "optB88-vdW": ["stays", "stays", "is thinned by heat"], "HSE06-D3(BJ)": ["stays", "stays", "is thinned by heat"], "ωB97M-V": ["stays", "stays", "is thinned by heat"]}}, "log10_of_the_precursor's_uptake_on_Pt(111)_over_that_on_SiO₂": {"without the inhibitor": {"r²SCAN+rVV10": [7.6, 8.0, "7.0 to 9.6"], "rev-vdW-DF2": [8.5, "7.9 to 9.6", "7.5 to 11.0"], "optB88-vdW": [4.5, "4.7 to 6.4", "4.8 to 8.3"], "spread": [4.0, 3.3, 2.7]}}, "at_250_C": {"the inhibitor": "By r²SCAN+rVV10, on Pt(111) the inhibitor thins or decomposes, and on SiO₂ it stays. On Pt(111) the layer's form lasts only if the H that it loses is carried off. On Pt(111) heat breaks up a better-held molecule of the layer in very roughly 10^-6 s (C₅H₁₄NSi* → CH₂* + C₄H₁₂NSi*, +0.0 eV), though its fragments may rejoin. What that leaves can differ from the calculated gap. On Pt(111) H₂ removes a better-held molecule of the layer in about 10^-2 s (C₅H₁₄NSi* + H₂ → SiMe₃(NMe₂) + H*, +0.7 eV), which may only thin it, as it's crowded. What that leaves can differ from the calculated gap. On SiO₂ the inhibitor's own barrier is rough, as its top is no saddle. On SiO₂ heat removes a better-held molecule of the layer in very roughly 10^1 s (C₃H₉OSi* + H* → C₃H₁₀OSi, +2.2 eV), but that uses up the acidic H, and so only thins it. What that leaves can differ from the calculated gap. On SiO₂ one more molecule would still lower the free energy, by about 0.5 eV. On SiO₂ our full layer is denser than most measured trimethylsilyl layers on silica, so a real one may block far less.", "without the inhibitor": "By r²SCAN+rVV10, on Pt(111) the precursor binds by 4.0 eV and stays, and is assumed to be taken up at every collision, which is an upper limit, as any barrier on its way in is left out. On Pt(111) its bound state already has a bond far longer than in the gas, and so is partly reacted. On SiO₂ the precursor is taken up by reacting (O–H* + Ru(tmm)(CO)₃ → O–Ru(CO)₃(tmm·H)*), at about 10^-4 s⁻¹. Its calculated uptake is at least tenfold faster on Pt(111) by all 3 methods."}}}